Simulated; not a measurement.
{"step": "H2O* + F* → HF* + OH*", "face": "Ir(111)", "about": "Part of a network of reactions for the thermal atomic layer deposition of Ir on itself. The slab was cut from the crystal at rev-vdW-DF2's lattice (a = 3.859 Å), and is 11.1 Å thick, with its lowest 67% of atoms held. In rev-vdW-DF2's tests of this slab with Cl, CO and an adatom, a finer k-mesh than the energies' moved an energy of adsorption by up to 0.02 eV (1.0%), a wider cell (where the site was the same) by 0.05 eV (2.3%), and more held layers by 0.06 eV (2.9%), where the percentages are of those energies' mean size.", "method": "Plane-wave PAW DFT in our DFT code. rev-vdW-DF2 made the structures and vibrations, from starts that learned potentials proposed, and r²SCAN+rVV10, optB88-vdW and RPBE are single points on those structures. optB88-vdW is close kin to rev-vdW-DF2, so their agreement shows little, and RPBE has no dispersion, so it binds large fragments too weakly. A star marks what is adsorbed. Each fragment is alone in its cell on a clean face, where a film that grows is crowded and rough. Energies are electronic, with no zero-point energy unless they say so. The slab is Ir96, with its lowest 64 atoms held, in a cell of 1.03 nm² by 27.5 Å, with a dipole correction. Its k-mesh is 2×2 shifted for structures and 3×3 shifted for energies, which are extrapolated from a Gaussian smearing of 0.2 eV. Each energy had a search for lower electronic states. rev-vdW-DF2's also tested for a magnet, and the other methods have spin only where it found one. Wavenumbers are with the slab held still, so by the reduced mass the stretch of a bond to one of its atoms is too low, by up to about half where that atom is much the lighter. Reactants and products are each at their lowest found, and apart, from runs that aren't among those timed here. Atoms count as bonded within 1.22 times the sum of their covalent radii plus 0.1 Å, and hollows of different stacking aren't told apart.", "search": "The learned potential PET-MAD began 18 scans and 40 guesses with the bonds half made, and refined the lowest, which it also tried at 24 other places. Another learned potential climbed from 32 copies of the lowest tops. DFT tried 1 of the lowest paths, and a lower one may exist. Moves between sites and conformers are taken to be faster than the step. One calculator jumped between all these structures, which is the likely cause of any warning on its trajectory's energy.", "known_errors": ["Against 15 barriers of small molecules on Ru, Rh, Ir and NiAl, derived from measurements (three are those of functionals that match molecular beams, one of them RPBE), the mean absolute error was 0.41 eV (46% of the mean size) in rev-vdW-DF2, 0.50 (55%) in r²SCAN+rVV10, 0.35 (39%) in optB88-vdW and 0.16 (18%) in RPBE. On average rev-vdW-DF2 put the 7 from the gas 0.56 eV (77%) too low, the 5 splittings on the surface 0.29 eV (31%) too low and the 3 recombinations 0.28 eV (22%) too high. In rev-vdW-DF2, 29 differences between them of over 0.2 eV (0.87 on average) were 58% off, and 86% had the right sign. So rev-vdW-DF2 missed our pass mark (0.2 eV and 25%, with differences under 50% off and 85% right in sign). RPBE met it. Trends between faces are barely tested. No measured case had a halogen, a precursor or a large ligand, or was on Mo or a silicide.", "A random 162 steps were searched again on PET-MAD alone, about three times as hard and from another seed. In rev-vdW-DF2 its top was over 0.1 eV lower (about 14% of a typical barrier) in 24, and that much higher in 11. Only 10 of the lower ones were converged saddles that lead to the products, and those were at most 0.5 eV lower.", "As a test of the program alone, VASP made r²SCAN+rVV10 single points on the same structures for 1099 steps of smaller fragments without spin. Its barriers differed from our DFT code's by a mean 0.004 eV (0.6% of their mean size), and by at most 0.03."], "outcome": "The top is a saddle that was converged on DFT's forces, with a negative curvature along its mode. DFT relaxations from its two sides gave the structures before and after it. Those could stop at 0.05 eV/Å, so either may be a shelf and no true minimum. It's the highest point of a path of several stages, not all of which DFT followed.", "top_above_the_reactants_eV": {"rev-vdW-DF2": 0.3, "r²SCAN+rVV10": 0.39, "optB88-vdW": 0.31, "RPBE": 0.22, "range": "0.17 eV, 56% of their mean size (0.09 eV without RPBE)"}, "reaction_energy_eV": {"rev-vdW-DF2": 0.31, "r²SCAN+rVV10": 0.41, "optB88-vdW": 0.34, "RPBE": 0.23, "range": "0.18 eV, 56% of their mean size (0.10 eV without RPBE)", "signs": "agree"}, "rates": {"about": "By transition-state theory, at kT/h over the highest in free energy of the top and the two sides, with no tunnelling, diffusion or count of equivalent paths. Where two fragments meet, a constant is per site, and is to be multiplied by both coverages. The adsorbate's atoms vibrate harmonically on a rigid slab, with imaginary modes and those under 50 cm⁻¹ raised to that, which understates the entropy of what is loosely bound.", "°C": [200, 300, 400], "forward": {"rev-vdW-DF2_zero_point_change_to_the_top_eV": -0.07, "rev-vdW-DF2_prefactor_over_the_top_at_300_°C_per_s": "1.0e+13", "log10_rate_constant_per_s": {"rev-vdW-DF2": [10.5, 11.0, 11.3], "r²SCAN+rVV10": [9.5, 10.2, 10.7], "optB88-vdW": [10.3, 10.9, 11.2], "RPBE": [11.3, 11.7, 11.9], "range": [1.8, 1.5, 1.2], "range_without_RPBE": [1.0, 0.8, 0.6]}}, "backward": {"rev-vdW-DF2_zero_point_change_to_the_top_eV": 0.0, "rev-vdW-DF2_prefactor_over_the_top_at_300_°C_per_s": "4.2e+12", "log10_rate_constant_per_s": {"rev-vdW-DF2": [12.8, 12.8, 12.8], "r²SCAN+rVV10": [12.9, 12.9, 12.9], "optB88-vdW": [12.9, 12.8, 12.8], "RPBE": [12.7, 12.7, 12.7], "range": [0.2, 0.2, 0.2], "range_without_RPBE": [0.1, 0.1, 0.1]}}}, "in_rev-vdW-DF2": {"apart": {"H2O*": "O to 1 Ir", "F*": "F to 1 Ir", "HF*": "no bond to the slab", "OH*": "O to 2 Ir"}, "along_the_path": {"before": {"eV_against_the_top_on_the_structures_mesh": -0.32, "parting_O1–H2_Å": 1.29, "forming_H2–F4_Å": 1.08, "bonded": "O to 2 Ir; F to 1 Ir"}, "top": {"eV_against_the_top_on_the_structures_mesh": 0.0, "parting_O1–H2_Å": 2.44, "forming_H2–F4_Å": 0.94, "bonded": "O to 2 Ir"}, "after": {"eV_against_the_top_on_the_structures_mesh": -0.18, "parting_O1–H2_Å": 3.12, "forming_H2–F4_Å": 0.95, "bonded": "O to 2 Ir"}}, "at_the_top": {"bonds_to_the_slab_Å": {"O1–Ir(s)": [2.15, 2.15]}, "own_bonds_Å": {"O1–H3": 0.98, "H2–F4": 0.94}, "bader_charge_e": -0.44, "bader_charges_e": {"O1": -0.96, "H2": 0.67, "H3": 0.56, "F4": -0.71}, "work_function_eV": {"clean": 5.75, "with_it": 6.08}, "d_band_centre_of_the_bonded_atoms_when_clean_eV": -2.13, "largest_move_of_a_slab_atom_Å": 0.08, "wavenumbers_cm-1": "217i 16 38 87 173 228 231 415 703 757 3532 3730", "structure_Å": "O1 0.00 0.00 1.72; H2 -1.85 -1.37 2.51; H3 0.73 -0.42 2.23; F4 -1.99 -1.76 3.36; Ir(s) -0.54 -1.25 0.05; Ir(s) 0.81 1.10 0.06"}}, "run_times": ["a search for a fragment's poses with the learned potential PET-MAD (99 atoms): 118 s on 16 vCPUs (AMD EPYC).", "a search for a step's saddles with the learned potential PET-MAD (100 atoms): 3,379 s on 16 vCPUs (AMD EPYC).", "rev-vdW-DF2 search for a saddle and its ends in our DFT code, with the learned potential PET-MAD choosing the steps, 2 runs (100 atoms): 528 to 7,906 s each on 16 vCPUs (AMD EPYC).", "rev-vdW-DF2 relaxation of a slab in our DFT code (96 atoms): 58 s on 16 vCPUs (AMD EPYC).", "rev-vdW-DF2 single point on a slab in our DFT code, with a search for lower electronic states, 3 runs (96 to 100 atoms): 30 to 597 s each on 16 vCPUs (AMD EPYC).", "r²SCAN+rVV10 single point on a slab in our DFT code, with a search for lower electronic states, 2 runs (96 to 100 atoms): 206 to 358 s each on 16 vCPUs (AMD EPYC).", "optB88-vdW single point on a slab in our DFT code, with a search for lower electronic states, 2 runs (96 to 100 atoms): 52 to 84 s each on 16 vCPUs (AMD EPYC).", "RPBE single point on a slab in our DFT code, with a search for lower electronic states, 2 runs (96 to 100 atoms): 39 to 79 s each on 16 vCPUs (AMD EPYC).", "searches for saddles and their ends with a learned potential, and not DFT (100 atoms): 48 s on one shared H100.", "rev-vdW-DF2 force constants of an adsorbate by finite differences in our DFT code (100 atoms): 792 s on 16 vCPUs (AMD EPYC)."]}